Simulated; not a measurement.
{"formula": "C16H24Mn3N22O10", "space_group": "P-1", "property": "magnetic ordering temperature, exchange couplings and magnons", "method": {"name": "r²SCAN+rVV10 fit to collinear orders' energies, with a classical Monte Carlo", "program": "The DFT code and UppASD 6.0.2", "known_error": "On insulators in our tests, it came within a quarter of the measured ordering temperature for 8 of 17, and was mostly too high."}, "notes": ["These values belong to the calculated collinear order, which may well not be the real one, and another order would have others.", "The couplings are from the energies of collinear orders, with the relaxed crystal held. 17 runs were made, in cells of up to 150 atoms. The k-meshes have 6 to 12 points.", "The Curie–Weiss temperature is much rougher than an ordering temperature, and can have the wrong sign where couplings compete.", "A coupling's neighbours are the number of such pairs that an atom of its first site has, on average.", "With the same couplings, quantum spins S would have mean-field and Curie–Weiss temperatures (S + 1)/S times as large as these classical ones.", "For Cr, Mn, Fe and Ni, r²SCAN's couplings are about 1.2 to 2.2 times too strong (judging by Alaei et al., arXiv:2504.15764). Classical spins order too low, which partly hides that in the temperature.", "An element's sites are numbered as they come in the structure.", "The remaining notes are on the crystal's structure and ground state.", "r²SCAN makes azides too stable beside N₂. So an azide can seem stable though the real one would release energy by giving off N₂.", "Without a U, the gap in r²SCAN+rVV10 of a compound with moments on an open d shell can be several times too narrow.", "r²SCAN+rVV10 can choose the wrong magnetic order, or give one to a crystal that really has none."], "caution": "Some of these results are doubtful; see the notes after them.", "values": {"neel_temperature_K": 28, "mean_field_temperature_K": 106, "curie_weiss_temperature_K": -91, "model_keeps_the_order": null, "magnon_bandwidth_meV": null, "mean_spins_with_what_they_induce_μB": {"Mn1": 5.0, "Mn2": 5.0}, "chief_couplings": [{"pair": "Mn1–Mn2", "distance_Å": 3.62, "neighbours": 2, "spins": "opposed", "J_meV": -4.1}, {"pair": "Mn1–Mn2", "distance_Å": 6.84, "neighbours": 2, "spins": "opposed", "J_meV": -0.05}, {"pair": "Mn2–Mn2", "distance_Å": 6.16, "neighbours": 1, "spins": "opposed", "J_meV": -14.4}, {"pair": "Mn2–Mn2", "distance_Å": 6.22, "neighbours": 1, "spins": "opposed", "J_meV": -12.0}, {"pair": "Mn2–Mn2", "distance_Å": 7.34, "neighbours": 2, "spins": "parallel", "J_meV": -0.16}, {"pair": "Mn2–Mn2", "distance_Å": 7.47, "neighbours": 1, "spins": "parallel", "J_meV": -0.09}]}, "structure": {"cell": {"a": 7.336, "b": 10.321, "c": 11.088, "alpha": 62.11, "beta": 79.85, "gamma": 83.97}, "sites": [["Mn", "1a", 0, 0, 0], ["Mn", "2i", 0.2007, 0.3502, 0.7556], ["C", "2i", 0.2071, 0.0384, 0.5957], ["C", "2i", 0.2025, 0.8399, 0.5289], ["C", "2i", 0.2462, 0.9829, 0.4947], ["C", "2i", 0.2548, 0.7878, 0.4332], ["C", "2i", 0.3317, 0.0712, 0.3623], ["C", "2i", 0.3484, 0.8766, 0.3052], ["C", "2i", 0.3588, 0.1264, 0.0198], ["C", "2i", 0.4667, 0.1142, 0.1311], ["O", "2i", 0.0943, 0.3042, 0.1447], ["O", "2i", 0.1695, 0.4943, 0.853], ["O", "2i", 0.2567, 0.0224, 0.0494], ["O", "2i", 0.3896, 0.2374, 0.9054], ["O", "2i", 0.4913, 0.3922, 0.2266], ["N", "1g", 0, 0.5, 0.5], ["N", "1h", 0.5, 0.5, 0.5], ["N", "2i", 0.0373, 0.7643, 0.0876], ["N", "2i", 0.0213, 0.484, 0.6087], ["N", "2i", 0.1194, 0.0467, 0.7835], ["N", "2i", 0.1198, 0.9612, 0.7246], ["N", "2i", 0.1571, 0.6872, 0.0647], ["N", "2i", 0.2032, 0.1702, 0.6947], ["N", "2i", 0.2598, 0.1686, 0.5751], ["N", "2i", 0.2687, 0.6113, 0.0418], ["N", "2i", 0.3802, 0.0168, 0.2714], ["N", "2i", 0.4512, 0.4556, 0.6188], ["H", "2i", 0.0242, 0.2186, 0.1666], ["H", "2i", 0.0695, 0.5688, 0.8465], ["H", "2i", 0.1289, 0.3558, 0.0446], ["H", "2i", 0.1305, 0.7698, 0.6301], ["H", "2i", 0.2258, 0.6771, 0.4585], ["H", "2i", 0.2882, 0.5409, 0.8386], ["H", "2i", 0.365, 0.1848, 0.326], ["H", "2i", 0.4002, 0.8395, 0.2289], ["H", "2i", 0.3963, 0.9313, 0.8877], ["H", "2i", 0.4128, 0.4611, 0.1598], ["H", "2i", 0.472, 0.4232, 0.2984], ["H", "2i", 0.4821, 0.2214, 0.1234]], "relaxed_in": "r²SCAN+rVV10", "starting_structure": "a measured one from the Crystallography Open Database"}, "ground_state": {"method": "r²SCAN+rVV10", "program": "dft", "energy_above_hull_meV_per_atom": 265, "magnetic_order": "antiferromagnetic"}, "notes_on_the_results": {"notes": ["They are fitted to E = −Σ J e·e over pairs of unit vectors, so a positive J favours parallel spins. There are 8 couplings, out to 7.5 Å, which take in those of longer bonds. Of the couplings, 2 are too small to tell from none, and taken as none. The fit misses the energies by 0.04 meV per spin, where those energies span 23 meV per spin.", "All of one atom's couplings add up to: Mn1 +8.31, Mn2 +30.2 meV. In such a sum each counts as positive where it favours this order. In the model, parallel spins lie 23 meV per spin above this order, with the structure held.", "Cooled in UppASD, the model ends in another collinear order, 0.06 meV per spin below this order. That gain is 0.5% of the cooled state's energy. In that state the Mn2–Mn2 pairs at 7.47 Å that are parallel in this order have a mean cosine of −1.00. The gain is under twice what the fit misses its own energies by, so it doesn't show which state is really lower.", "In a classical Monte Carlo (UppASD) the cooled state orders at 28 K, against 106 K in mean field. That state isn't the collinear order that was calculated, but is nearly level with it and has no net moment either, so its temperatures are taken for the crystal's. In one direction its order has next to no stiffness, since its layers or chains are hardly coupled or since couplings cancel, and a lone layer or chain of such spins never quite orders. So the Monte Carlo's figure is only an estimate: the temperature at which the order spreads across the finite sample that was simulated, or across one of its layers. Whether and where the real crystal orders would depend on its anisotropy and on quantum fluctuations, which are left out.", "The remaining notes are on the crystal's structure and ground state.", "Its volume ends 7% smaller than in the measured structure from which it began."]}, "run_times": {"this_property": ["r²SCAN+rVV10 single point, 17 runs (spin-polarised): from 9 s (75 atoms, 12 k-points) to 56 s (150 atoms, 8 k-points) on 16 vCPUs, summing to 8.7 min.", "UppASD, classical Heisenberg Monte Carlo temperature scan with the model's ground state (6 spins and 18 couplings per cell, supercells of some thousands of spins): 58 s on 16 vCPUs (AMD EPYC).", "Together these used 2.6 vCPU-hours."]}}